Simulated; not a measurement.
{"formula": "Ba2BiPdO6", "space_group": "C2/m", "property": "magnetic ground state among collinear orders", "method": {"name": "r²SCAN", "program": "dft", "known_error": "On insulators without a U in our tests, it told rightly whether a magnet has a net moment or is an antiferromagnet in 124 of 135, missed measured ordered moments by 0.4 μB on average, and gave an order to 9 of 22 that really have none. Its competing phases and elements may have used any of our builds. Put on one zero, their energies agreed within 0.13 meV per atom in nine of ten, but about one magnetic run in fifty ended in another state."}, "notes": ["The moments are spins alone, and a site's is that within a sphere whose radius is about 0.4 of its atom's shortest bond.", "A label such as O2 counts that element's sites, in the structure's order.", "The values with spin–orbit coupling rest on a further run, with no atom moved and the spins started along c. All the others leave it out."], "caution": "Some of these results are doubtful; see the notes after them.", "values": {"magnetic_order": "antiferromagnetic", "kind_of_order_is_decided_in_this_method": true, "net_moment_μB_per_formula_unit": 0.0, "site_moments_μB": {"Pd": [0.41, -0.41], "O2": [0.09, -0.09]}, "with_spin_orbit": {"sizes_of_spin_moments_μB": {"Pd": 0.4}}, "without_it_on_the_same_k_points": {"sizes_of_spin_moments_μB": {"Pd": 0.41}}, "list_of_orders": [{"order": "the ground state's order (spins opposed in all of the Pd–Pd pairs at 5.24 Å, all at 5.67 Å and half at 6.47 Å)", "energy_meV_per_magnetic_atom": -16.5}, {"order": "spins opposed in none of the Pd–Pd pairs at 5.24 Å, all at 5.67 Å and half at 6.47 Å", "energy_meV_per_magnetic_atom": -16.1}, {"order": "parallel spins", "energy_meV_per_magnetic_atom": 0}, {"order": "spins opposed in none of the Pd–Pd pairs at 5.24 Å, none at 5.67 Å and all at 6.47 Å", "energy_meV_per_magnetic_atom": 0.4}]}, "structure": {"cell": {"a": 11.638, "b": 5.665, "c": 5.243, "beta": 110.73}, "sites": [["Ba", "4i", 0.2689, 0, 0.7883], ["Bi", "2a", 0, 0, 0], ["Pd", "2d", 0, 0.5, 0.5], ["O", "4i", 0.1807, 0, 0.2524], ["O", "8j", 0.0668, 0.26, 0.7824]], "relaxed_in": "r²SCAN", "starting_structure": "a calculated one from the Alexandria database"}, "ground_state": {"method": "r²SCAN", "program": "dft", "energy_above_hull_meV_per_atom": 112}, "notes_on_the_results": {"notes": ["By their coarse meshes of k-points, the list's energies can be several meV off.", "Spins are opposed in all of the Pd–Pd pairs at 5.24 Å and in all at 5.66 Å. The spins form alternating (1 1 −1) layers, 3.8 Å apart.", "This is the lowest state found from seven collinear starts. The list's distances and energies, per Pd, are from rougher runs with fewer k-points, on the structure relaxed from parallel spins. With the two compared states relaxed and with the full k-points, this state lies 16.8 meV per Pd below parallel spins. The list leaves out further states, from +1.1 up. In the list, the states at 0 and +0.4 are metals.", "Without a U, the gap in r²SCAN of a compound with moments on an open d shell can be several times too narrow."]}}